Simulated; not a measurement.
{"formula": "C17H18FeO", "space_group": "P1", "property": "Bader charges", "method": {"name": "r²SCAN+rVV10, with Bader's analysis of the density", "program": "our DFT code", "known_error": "In our tests on over 100 crystals, our DFT code's and VASP's mean charges of an element differed by 0.01 e in the median, and by about 0.3 e at most, in perchlorates, where our DFT code's match a calculation with all the electrons."}, "notes": ["Sites are numbered by element in the order of the structure's list, and are given only where an element's atoms differ by 0.05 e or more.", "A Bader charge is not an oxidation state: in a salt it's usually smaller, and in an alloy it also counts how the atoms share the space.", "Our own script averages the atoms' charges, and gives any maximum of the density on a bond between two like atoms of a non-metal or metalloid to those atoms."], "caution": "The crystal's structure or ground state is in some doubt; see the notes after the results.", "structure": {"cell": {"a": 7.757, "b": 9.393, "c": 9.697, "alpha": 101.48, "beta": 102.01, "gamma": 107.66}, "sites": [["Fe", "1a", -0.0045, 0.0024, -0.0025], ["Fe", "1a", 0.4604, 0.4028, 0.7439], ["H", "1a", 0.0822, 0.0851, 0.303], ["H", "1a", 0.0676, 0.6112, 0.7175], ["H", "1a", 0.0872, 0.5637, 0.1169], ["H", "1a", 0.0848, 0.2924, 0.7516], ["H", "1a", 0.1301, 0.4093, 0.46], ["H", "1a", 0.1162, 0.8263, 0.2241], ["H", "1a", 0.1531, 0.0624, 0.7685], ["H", "1a", 0.1847, 0.3149, 0.1731], ["H", "1a", 0.2674, 0.6265, 0.0334], ["H", "1a", 0.2741, 0.1035, 0.543], ["H", "1a", 0.3242, 0.8338, 0.7055], ["H", "1a", 0.3589, 0.2955, 0.9755], ["H", "1a", 0.381, 0.074, 0.0249], ["H", "1a", 0.3798, 0.7075, 0.5726], ["H", "1a", 0.3715, 0.356, 0.4363], ["H", "1a", 0.4119, 0.0319, 0.3306], ["H", "1a", 0.5009, 0.9738, 0.1852], ["H", "1a", 0.5596, 0.1476, 0.7754], ["H", "1a", 0.5624, 0.7256, 0.853], ["H", "1a", 0.5436, 0.3635, 0.2392], ["H", "1a", 0.6558, 0.5626, 0.0371], ["H", "1a", 0.6224, -0.0126, 0.9107], ["H", "1a", 0.6858, 0.7758, 0.4731], ["H", "1a", 0.682, 0.3319, 0.1222], ["H", "1a", 0.7156, 0.549, 0.6029], ["H", "1a", 0.7168, 0.2788, 0.2876], ["H", "1a", 0.7434, 0.1188, 0.4775], ["H", "1a", 0.7357, 0.8852, 0.1427], ["H", "1a", 0.8064, 0.0563, 0.6352], ["H", "1a", 0.8361, 0.4225, 0.8129], ["H", "1a", 0.803, 0.6201, 0.2727], ["H", "1a", 0.8269, 0.8192, 0.7069], ["H", "1a", 0.8568, 0.6786, 0.9218], ["H", "1a", 0.9286, 0.0426, 0.503], ["H", "1a", 0.9037, 0.2512, 0.9284], ["H", "1a", 0.9262, 0.3693, 0.522], ["C", "1a", 0.043, 0.4624, 0.5115], ["C", "1a", 0.0528, 0.2166, 0.1356], ["C", "1a", 0.1125, 0.7262, 0.4935], ["C", "1a", 0.1206, 0.9824, 0.8335], ["C", "1a", 0.1464, 0.8612, 0.0199], ["C", "1a", 0.1655, 0.5804, 0.6606], ["C", "1a", 0.2137, 0.821, 0.1582], ["C", "1a", 0.2204, 0.385, 0.8038], ["C", "1a", 0.2209, 0.6559, 0.1311], ["C", "1a", 0.2422, 0.9871, 0.9686], ["C", "1a", 0.2665, 0.7249, 0.6178], ["C", "1a", 0.2849, 0.5263, 0.7635], ["C", "1a", 0.3659, 0.3864, 0.922], ["C", "1a", 0.3732, 0.6648, 0.2616], ["C", "1a", 0.4041, 0.2036, 0.5844], ["C", "1a", 0.4142, 0.9302, 0.2544], ["C", "1a", 0.4553, 0.3351, 0.5284], ["C", "1a", 0.4725, 0.6143, 0.8571], ["C", "1a", 0.4946, 0.8305, 0.3307], ["C", "1a", 0.5223, 0.5281, 0.9547], ["C", "1a", 0.5572, 0.2255, 0.7073], ["C", "1a", 0.6392, 0.4385, 0.617], ["C", "1a", 0.6535, 0.8712, 0.4398], ["C", "1a", 0.6851, 0.3657, 0.2379], ["C", "1a", 0.7029, 0.3706, 0.7275], ["C", "1a", 0.7544, 0.0444, -0.003], ["C", "1a", 0.7889, 0.0314, 0.5167], ["C", "1a", 0.8132, 0.9906, 0.1202], ["C", "1a", 0.8256, 0.5247, 0.3125], ["C", "1a", 0.9029, 0.1838, 0.0065], ["C", "1a", 0.9493, 0.8528, 0.8001], ["C", "1a", 0.9652, 0.7785, 0.9146], ["C", "1a", 0.9788, 0.5633, 0.4262], ["C", "1a", 0.9973, 0.0971, 0.2055], ["O", "1a", 0.0991, 0.8406, 0.4575], ["O", "1a", 0.3938, 0.555, 0.3034]], "relaxed_in": "r²SCAN+rVV10", "starting_structure": "a measured one from the Crystallography Open Database"}, "values": {"mean_charges_e": {"Fe": 0.83, "H": 0.06, "C": -0.04, "O": -1.22}, "charges_of_unlike_sites_e": {"H1": 0.07, "H2": 0.02, "H3": 0.03, "H4": 0.06, "H5": 0.04, "H6": 0.05, "H7": 0.08, "H8": 0.12, "H9": 0.07, "H10": 0.11, "H11": 0.04, "H12": 0.08, "H13": 0.06, "H14": 0.05, "H15": 0.09, "H16": 0.04, "H17": 0.02, "H18": 0.06, "H19": 0.07, "H20": 0.06, "H21": 0.06, "H22": 0.05, "H23": 0.06, "H24": 0.03, "H25": 0.07, "H26": 0.03, "H27": 0.03, "H28": 0.07, "H29": 0.03, "H30": 0.06, "H31": 0.05, "H32": 0.06, "H33": 0.07, "H34": 0.05, "H35": 0.06, "H36": 0.02, "C1": 0.0, "C2": -0.16, "C3": 1.01, "C4": -0.15, "C5": -0.11, "C6": 0.06, "C7": 0.06, "C8": -0.17, "C9": -0.05, "C10": -0.17, "C11": -0.04, "C12": -0.11, "C13": -0.14, "C14": 1.01, "C15": -0.17, "C16": 0.0, "C17": -0.15, "C18": -0.17, "C19": -0.05, "C20": -0.16, "C21": -0.15, "C22": -0.15, "C23": -0.05, "C24": -0.02, "C25": -0.16, "C26": -0.17, "C27": -0.02, "C28": -0.16, "C29": -0.04, "C30": -0.16, "C31": -0.16, "C32": -0.17, "C33": -0.05, "C34": -0.15}, "mean_basin_volumes_Å3": {"Fe": 10.3, "H": 6.5, "C": 9.9, "O": 18.2}}, "ground_state": {"method": "r²SCAN+rVV10", "program": "our DFT code", "energy_above_hull_meV_per_atom": 182, "magnetic_order": "none"}, "notes_on_the_results": {"notes": ["The remaining notes are on the crystal's structure and ground state.", "Its volume ends 5% smaller than in the measured structure from which it began. The calculation leaves out thermal and zero-point expansion.", "In our tests on crystals of molecules, so narrow a gap in r²SCAN+rVV10 was typically 40 to 50% narrower than HSE06's."]}, "run_times": {"this_property": ["Our DFT code, r²SCAN+rVV10 single point with Bader charges (74 atoms, 72 k-points): 1.9 min on 16 vCPUs (Intel Xeon)."]}}